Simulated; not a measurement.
{"formula": "SrSnSb2", "space_group": "I4/mcm", "property": "Mössbauer parameters", "of": {"nucleus": "121Sb"}, "method": {"name": "r²SCAN+rVV10", "program": "dft", "known_error": "In our tests its isomer shifts missed 16 measured ones by 0.5 mm/s on average, and its quadrupole couplings missed 83 measured ones of various elements, three of them Sb's, by 10% in the median."}, "notes": ["The parameters are for atoms at rest. Velocities are for the γ ray of 37.13 keV. The coupling is eQVzz, for the ground level's tabulated quadrupole moment Q of −543 mb (Stone, IAEA, INDC(NDS)-0833, 2021).", "The isomer shift is against InSb, from the density at the nucleus by a straight line that is fitted to the measured shifts of 16 sites. In our tests that line put InSb itself at +0.47 mm/s, and not at zero. How well it ranks similar crystals hasn't been tested.", "Spin–orbit coupling is left out, which can move the gradients at and beside Sn and Sb. In our tests it moved some heavy elements' by next to nothing, and Bi's in Bi₂Se₃ by over half."], "values": {"sites": {"Sb": {"isomer_shift_mm_per_s": -0.58, "quadrupole_coupling_mm_per_s": 15.93, "Vzz_1e21_V_per_m2": -36.3, "asymmetry": 0.32, "Vzz_axis": "at right angles to c"}}}, "structure": {"cell": {"a": 8.248, "c": 7.297}, "sites": [["Sr", "4a", 0, 0, 0.25], ["Sn", "4b", 0, 0.5, 0.25], ["Sb", "8h", 0.1907, 0.6907, 0]], "relaxed_in": "r²SCAN+rVV10", "starting_structure": "a calculated one from the Alexandria database"}, "ground_state": {"method": "r²SCAN+rVV10", "program": "dft", "energy_above_hull_meV_per_atom": 20, "magnetic_order": "none"}, "notes_on_the_results": {"notes": ["By Löwdin's projections, Sb's valence shell holds 1.60 s and 3.58 p electrons, of which the p orbital along the axis of Vzz holds 1.47 electrons, and the two across it 1.06 each on average. These counts move charge from anions to cations, so they compare only between sites with like neighbours, and to about 0.03 electron. In our tests such counts followed large changes of a gradient, but not always those of about 10%. In a few test crystals an s electron was worth about −19 mm/s of shift, and a p electron +1."]}, "run_times": {"this_property": ["r²SCAN+rVV10 single point with electric field gradients, 2 runs (8 atoms): 9 s (768 k-points) and 11 s (12×12×12 k-mesh) on 16 vCPUs (AMD EPYC).", "r²SCAN+rVV10 single point (8 atoms, 7×7×7 k-mesh): 25 s on 4 vCPUs (AMD EPYC).", "Together these used 7.0 vCPU-minutes."]}}